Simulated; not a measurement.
{"formula": "ZnVO3", "space_group": "Pnma", "property": "electric field gradients and quadrupole couplings", "method": {"name": "r²SCAN+U (U = 1 eV on V)", "program": "dft", "known_error": "In our tests on 74 crystals, none a known magnet or with a U, 83 quadrupole couplings lay typically 10% from the measured ones, but small ones can be far off, and in four salts with nearly degenerate d orbitals Fe's Mössbauer splittings were mostly 1.6 to 3 times too large."}, "notes": ["The gradients are for atoms at rest. Vzz is the tensor's principal value of largest size. A coupling is the size of eQVzz/h, for the isotope's tabulated quadrupole moment Q (Stone, IAEA, INDC(NDS)-0833, 2021). A site's number counts its element's sites in the structure's order.", "The gradients are those of the magnetic state, whose order, uneven filling of the orbitals or slight distortion can give a site a gradient or an asymmetry that the structure's symmetry forbids. Where it makes a site's atoms differ, the largest is given. An NQR line leaves out the hyperfine field of that order, which would split it.", "The remaining notes are on the crystal's structure and ground state.", "r²SCAN+U can choose the wrong magnetic order, or give one to a crystal that really has none.", "A U can give moments to a compound with one d electron that really has none, as it does the metal SrVO₃, and VO₂, whose ions really pair."], "caution": "The crystal's structure or ground state is in some doubt; see the notes after the results.", "structure": {"cell": {"a": 5.065, "b": 7.505, "c": 5.073}, "sites": [["Zn", "4c", 0.0327, 0.25, 0.4917], ["V", "4a", 0, 0, 0], ["O", "4c", 0.4281, 0.25, 0.3886], ["O", "8d", 0.1912, 0.5612, 0.3317]], "relaxed_in": "r²SCAN+U (U = 1 eV on V)", "starting_structure": "a calculated one from the Alexandria database"}, "values": {"sites": {"Zn": {"Vzz_1e21_V_per_m2": -4.52, "asymmetry": 0.23, "isotope": "67Zn", "quadrupole_coupling_size_MHz": 13.3, "highest_NQR_line_MHz": 3.96}, "V": {"Vzz_1e21_V_per_m2": -1.55, "asymmetry": 0.59, "Vzz_axis": "at 79° to its shortest bond (to O)", "isotope": "51V", "quadrupole_coupling_size_MHz": 1.95, "highest_NQR_line_MHz": 0.402}, "O1": {"Vzz_1e21_V_per_m2": -2.99, "asymmetry": 0.59, "isotope": "17O", "quadrupole_coupling_size_MHz": 1.85, "highest_NQR_line_MHz": 0.525}, "O2": {"Vzz_1e21_V_per_m2": -2.45, "asymmetry": 0.61, "isotope": "17O", "quadrupole_coupling_size_MHz": 1.51, "highest_NQR_line_MHz": 0.427}}}, "ground_state": {"method": "r²SCAN+U", "program": "dft", "energy_above_hull_meV_per_atom": 73, "magnetic_order": "antiferromagnetic"}, "notes_on_the_results": {"notes": ["By Löwdin's projections, V's d orbitals hold 3.16 electrons, and dxy + dx²−y² − (dxz + dyz)/2 − dz² is −0.26, with z along the axis of Vzz. These counts move charge from anions to cations, so they compare only between sites with like neighbours, and to about 0.03 electron. A positive imbalance makes Vzz more positive, but uneven p orbitals, which aren't counted, often outweigh it.", "The remaining notes are on the crystal's structure and ground state.", "Another structure of this formula, one built by analogy with a form of MgVO₃, in space group Cmcm, lies 68 meV per atom below the crystal.", "The electrons with a U may settle in several states, and this is the lowest that a search found in this cell."]}, "run_times": {"this_property": ["r²SCAN+U single point with electric field gradients (20 atoms, 192 k-points, spin-polarised): 32 s on 16 vCPUs (AMD EPYC).", "r²SCAN+U single point (20 atoms, 192 k-points, spin-polarised): 39 s on 16 vCPUs (AMD EPYC).", "Together these used 19 vCPU-minutes."]}}